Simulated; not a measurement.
{"formula": "BeTe", "space_group": "P-3m1", "property": "orbital make-up of the electronic states", "method": {"name": "r²SCAN+rVV10, with Löwdin's projections of the states", "program": "our DFT code", "known_error": "In our tests on 61 crystals, our DFT code and VASP agreed within 0.05 eV on a centre and 1 point on a share nine times in ten, but another choice of orbitals often changes a share by 10 to 60% of itself, and typically moves a centre by 0.1 eV, or by 0.3 for an early metal's d and 0.7 for a metal's p."}, "notes": ["Our DFT code projects the states on free atoms' orbitals, made orthogonal by Löwdin's method, and our own script averages over energy, so counts and shares are approximate.", "A shell's centre is the mean energy of the middle 80% of its filled states, over all its element's atoms, and its marks are the means around their 10% and 90% points. Its count includes its share of the bonds, so a formally empty shell has one too.", "Energies are from the valence-band top, and states are counted down to −17 eV. A shell may have gaps between its marks, so its centre is a mean and needn't be a level. Weight in a distant band can pull a mark far out, and the centre too.", "The shares of the highest filled and the lowest empty state are means over any states that are degenerate with them. Those within 0.3 eV can differ, since a flatter band nearby can outweigh that state.", "These states are calculated without spin–orbit coupling, which would split Te 5p.", "The remaining notes are on the crystal's structure and ground state.", "The gap in r²SCAN+rVV10 is typically 20 to 30% too narrow, by our tests.", "With spin–orbit coupling a gap in r²SCAN+rVV10 is usually too narrow, so it needn't be nearer the real one than the gap without."], "caution": "Some of these results are doubtful; see the notes after them.", "values": {"filled_shells": {"Te 5s": {"electrons_per_atom": 1.5, "centre_eV": -11.08, "lower_mark_eV": -12.3, "upper_mark_eV": -5.7}, "Te 5p": {"electrons_per_atom": 4.1, "centre_eV": -2.9, "lower_mark_eV": -5.1, "upper_mark_eV": -1.1}}, "shares_within_0.3_eV_of_the_valence_band_top_percent": {"Te 5p": 90, "the rest": 10}, "shares_within_0.3_eV_of_the_conduction_band_bottom_percent": {"Te 5s": 13, "Te 5p": 4, "the rest": 83}, "shares_of_the_highest_filled_state_percent": {"Te 5p": 92, "the rest": 8}, "shares_of_the_lowest_empty_state_percent": {"Te 5s": 10, "Te 5p": 3, "the rest": 87}}, "structure": {"cell": {"a": 3.949, "c": 6.984}, "sites": [["Be", "2d", "1/3", "2/3", 0.1154], ["Te", "2d", "1/3", "2/3", 0.7552]], "relaxed_in": "r²SCAN+rVV10", "starting_structure": "a calculated one from the Alexandria database"}, "ground_state": {"method": "r²SCAN+rVV10", "program": "our DFT code", "energy_above_hull_meV_per_atom": 108, "magnetic_order": "none"}, "notes_on_the_results": {"notes": ["The rest of the states lies in shells that aren't named, such as most elements' outer s, or in no orbital, as between the atoms. At the conduction-band bottom it is so large that the named shells are a poor description.", "The remaining notes are on the crystal's structure and ground state.", "The crystal lies 108 meV per atom above another structure of this formula, one from the Materials Project in space group F-43m."]}, "run_times": {"this_property": ["Our DFT code, r²SCAN+rVV10 single point with density of states (4 atoms, 256 k-points, 2,048-point k-mesh for the density of states): 16 s on 4 vCPUs (AMD EPYC)."]}}